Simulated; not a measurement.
{"formula": "ZnTi3N2", "space_group": "P6_3/mmc", "property": "orbital make-up of the electronic states", "method": {"name": "r²SCAN, with Löwdin's projections of the states", "program": "our DFT code", "known_error": "In our tests on 61 crystals, our DFT code and VASP agreed within 0.05 eV on a centre and 1 point on a share nine times in ten, but another choice of orbitals often changes a share by 10 to 60% of itself, and typically moves a centre by 0.1 eV, or by 0.3 for an early metal's d and 0.7 for a metal's p."}, "notes": ["Our DFT code projects the states on free atoms' orbitals, made orthogonal by Löwdin's method, and our own script averages over energy, so counts and shares are approximate.", "A shell's centre is the mean energy of the middle 80% of its filled states, over all its element's atoms, and its marks are the means around their 10% and 90% points. Its count includes its share of the bonds, so a formally empty shell has one too.", "What a shell has below the lowest energy that is counted, as in the 2s bands of N, O and F, is left out, so its count can be short.", "In our tests against measurement (in arXiv:1505.05245 and arXiv:2007.11150), r²SCAN put the d states of Zn and Cd 1.6 to 3.2 eV too high.", "Energies are from the Fermi level, and states are counted down to −12 eV, or −17 for Zn 3d. A shell may have gaps between its marks, so its centre is a mean and needn't be a level. Weight in a distant band can pull a mark far out, and the centre too.", "Densities of states are of both spins, and are converged to about 5%, except beside narrow peaks and in dips. Those at the Fermi level are averaged over about 0.1 eV, so beside a steep edge they take in its tail.", "The rest of the states lies in shells that aren't named, such as most elements' outer s, or in no orbital, as between the atoms. Most metals' empty p shells aren't projected on, so their neighbours' counts and shares take in part of that weight."], "structure": {"cell": {"a": 3.024, "c": 17.977}, "sites": [["Zn", "2b", 0, 0, 0.25], ["Ti", "2a", 0, 0, 0], ["Ti", "4f", "1/3", "2/3", 0.1281], ["N", "4f", "1/3", "2/3", 0.5699]], "relaxed_in": "r²SCAN", "starting_structure": "a calculated one, made by putting other elements into a structure from the Materials Project or the Crystallography Open Database and relaxing it with the learned potential PET-OMat"}, "values": {"filled_shells": {"Zn 3d": {"electrons_per_atom": 9.9, "centre_eV": -6.98, "lower_mark_eV": -7.2, "upper_mark_eV": -6.7}, "Ti 3d": {"electrons_per_atom": 2.7, "centre_eV": -2.94, "lower_mark_eV": -6.4, "upper_mark_eV": -0.4}, "N 2p": {"electrons_per_atom": 4.2, "centre_eV": -5.7, "lower_mark_eV": -7.1, "upper_mark_eV": -4.6}}, "states_at_the_fermi_level_per_eV_per_atom": 0.38, "mean_states_per_eV_per_atom_in_ranges_from_the_fermi_level": {"−1.5 to 0 eV": 0.5, "−0.3 to 0 eV": 0.4, "0 to 0.3 eV": 0.6, "0 to 1.5 eV": 0.61}, "shares_at_the_fermi_level_percent": {"Ti 3d": 88, "N 2p": 3, "Zn 3d": 1, "the rest": 8}, "states_at_the_fermi_level_per_eV_per_atom_of_its_element": {"Zn 3d": 0.017, "Ti 3d": 0.67, "N 2p": 0.038}}, "ground_state": {"method": "r²SCAN", "program": "our DFT code", "energy_above_hull_meV_per_atom": 43, "magnetic_order": "none"}, "notes_on_the_results": {"notes": ["Within 1.5 eV of the Fermi level the density of states, per eV and atom and averaged over about 0.1 eV, is highest (0.85) at −1.10 eV. It stays above half of that from −1.68 to −0.83 eV. Within 1.5 eV of the Fermi level it is lowest (0.33) at −0.70 eV."]}, "run_times": {"this_property": ["Our DFT code, r²SCAN single point with density of states (12 atoms, 507 k-points, 2,500-point k-mesh for the density of states): 15 s on 16 vCPUs (AMD EPYC)."]}}